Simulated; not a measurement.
{"formula": "CaPdPtIn5", "space_group": "Imm2", "property": "relaxed structure and formation energy", "method": {"name": "r²SCAN", "program": "dft", "known_error": "On alloys and other crystals with few anions or none in our tests, it missed measured formation enthalpies by 0.05 eV per atom and volumes by 1.5% on average. Its competing phases and elements may have used any of our builds. Put on one zero, their energies agreed within 0.13 meV per atom in nine of ten, but about one magnetic run in fifty ended in another state."}, "notes": ["A learned potential took the relaxation's first steps, and DFT finished it. No distortion of lower symmetry was looked for, except any that an order of spins or orbitals brings, so the crystal may be unstable against one.", "The values with spin–orbit coupling rest on a further run, with no atom moved. All the others leave it out.", "The hull is built from a list of measured and predicted phases of these elements, in the same method. Most of those were relaxed by a learned potential and then loosely by DFT, which in a few left the potential's cell as it was.", "In our tests the cohesive energies of 22 transition metals missed by 0.4 eV per atom on average, and a compound carries its elements' errors in proportion.", "The states at the Fermi level are averaged over about 0.1 eV.", "A label such as In1 counts that element's sites, in the structure's order.", "Our list of phases has no other structure of this formula, so none was compared."], "values": {"formation_energy_eV_per_atom": -0.541, "energy_above_hull_meV_per_atom": 74, "cohesive_energy_eV_per_atom": 3.52, "band_gap_eV": 0.0, "states_at_fermi_level_per_eV_per_atom": 0.3, "unenhanced_sommerfeld_coefficient_mJ_per_K2_per_mol_of_atoms": 0.7, "density_g_per_cm3": 8.28, "volume_Å3_per_atom": 22.94, "magnetic_order": "none", "formation_energy_with_spin_orbit_eV_per_atom": -0.535, "band_gap_with_spin_orbit_eV": 0.0, "states_at_fermi_level_with_spin_orbit_per_eV_per_atom": 0.3, "dimensions_of_bonding": 3, "is_polar": true, "nearest_neighbours_Å": {"Pd–In": 2.64, "Pt–In": 2.67, "Ca–Pt": 3.3}, "neighbours": {"Ca": "2 Pt at 3.30 Å, 2 Pd at 3.49 Å and 8 In (4 at 3.59 and 4 at 3.68 Å)", "Pd": "7 In (1 at 2.64, 2 at 2.68 and 4 at 2.85 Å) and 2 Ca at 3.49 Å", "Pt": "7 In (1 at 2.67, 2 at 2.69 and 4 at 2.87 Å) and 2 Ca at 3.30 Å", "In1": "1 Pd at 2.64 Å, 1 Pt at 2.67 Å (Pd–In–Pt 180°) and 8 In (4 at 3.10 and 4 at 3.11 Å)", "In2": "1 Pd at 2.68 Å, 2 Pt at 2.87 Å, 6 In (4 at 3.11, 1 at 3.20 and 1 at 3.21 Å) and 2 Ca at 3.68 Å", "In3": "1 Pt at 2.69 Å, 2 Pd at 2.85 Å, 6 In at 3.10 to 3.20 Å and 2 Ca at 3.59 Å"}, "lowest_mixture_of_other_formulas": [{"formula": "Pd3In7", "space_group": "Im-3m", "share_of_atoms": 0.417, "formation_energy_eV_per_atom": -0.458, "structure_is_from": "the Materials Project"}, {"formula": "CaPtIn2", "space_group": "Cmcm", "share_of_atoms": 0.333, "formation_energy_eV_per_atom": -0.824, "structure_is_from": "the Materials Project"}, {"formula": "CaIn2", "space_group": "P6_3/mmc", "share_of_atoms": 0.125, "formation_energy_eV_per_atom": -0.594, "structure_is_from": "the Materials Project"}, {"formula": "PtIn2", "space_group": "Fm-3m", "share_of_atoms": 0.125, "formation_energy_eV_per_atom": -0.608, "structure_is_from": "the Materials Project"}], "energy_above_that_mixture_meV_per_atom": 74}, "structure": {"cell": {"a": 4.252, "b": 8.154, "c": 10.588}, "sites": [["Ca", "2a", 0, 0, 0], ["Pd", "2b", 0, 0.5, 0.239], ["Pt", "2b", 0, 0.5, 0.7382], ["In", "2b", 0, 0.5, 0.99], ["In", "4d", 0, 0.197, 0.3381], ["In", "4d", 0, 0.195, 0.6404]], "relaxed_in": "r²SCAN", "before_relaxation": {"source": "a calculated one from the Open Quantum Materials Database", "space_group": "Imm2", "cell": {"a": 4.252, "b": 8.291, "c": 10.662}, "sites": [["Ca", "2a", 0, 0, 0], ["Pd", "2b", 0, 0.5, 0.2477], ["Pt", "2b", 0, 0.5, 0.7413], ["In", "2b", 0, 0.5, 0.9958], ["In", "4d", 0, 0.1974, 0.3442], ["In", "4d", 0, 0.1968, 0.6444]]}}, "notes_on_the_results": {"notes": ["The formation energy is relative to fcc Ca, fcc Pd (ferromagnetic in r²SCAN, unlike the real metal; the moments lower that metal by about 10 meV per Pd atom), fcc Pt and tetragonal In.", "No moments survive from a start with parallel spins."]}, "run_times": {"relaxation_and_ground_state": ["The learned potential PET-MAD, first guess at the structure, which DFT may not use (8 atoms): 10 s on 4 vCPUs (AMD EPYC).", "r²SCAN single point, 4 runs (8 atoms): from 7 s (192 k-points, light settings) to 47 s (540 k-points) on 4 vCPUs, summing to 1.9 min.", "r²SCAN relaxation, 2 runs (8 atoms): 9 s (288 k-points, 5 steps) and 13 s (540 k-points, 4 steps) on 16 vCPUs (AMD EPYC).", "r²SCAN single point with band energies (8 atoms, 288 k-points, bands at 192 k-points): 16 s on 16 vCPUs (AMD EPYC).", "r²SCAN single point with density of states (8 atoms, 135 k-points, 1,080-point k-mesh for the density of states): 15 s on 16 vCPUs (AMD EPYC).", "r²SCAN+SOC single point with density of states (8 atoms, 135 k-points, 1,080-point k-mesh for the density of states): 35 s on 16 vCPUs (AMD EPYC).", "Together these used 32 vCPU-minutes."]}}